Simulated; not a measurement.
{"title": "A matched pair for the selective deposition of Mo: MoCl₅, with SiMe₂(NMe₂)₂ as the inhibitor, on Mo(110) and on Ta₂O₅", "precursor": "MoCl₅ [molybdenum pentachloride]", "inhibitor": "SiMe₂(NMe₂)₂ [bis(dimethylamino)dimethylsilane]", "co-reactant": "H₂ [hydrogen]", "series": ["Selective deposition: MoCl₅ [molybdenum pentachloride], after each inhibitor, on two surfaces. The first is bare Mo(110), and the second is amorphous Ta₂O₅ with 4.7 OH per nm²", "Selective deposition: MoCl₅ [molybdenum pentachloride], after SiMe₂(NMe₂)₂ [bis(dimethylamino)dimethylsilane], on two surfaces. The first is bare Mo(110), and the second is each member in turn"], "method": "Plane-wave PAW DFT, on periodic slabs. Learned potentials quenched any glass and proposed the poses and paths, and r²SCAN+rVV10 refined the lowest, so it gives the structures, bond lengths and charges. The other functionals' energies are single points on those structures, with hybrids only where the slab has a gap. A lower pose or path may exist, and only a few sorts of first reaction were searched. On a layer those were up to three sorts at what is left of the surface, and one attack on the inhibitor.", "known_errors": "Such calculations failed our test of whether they predict a measured selectivity. A kinetic rule, which we fixed beforehand, turned their energies into a call of growth on one surface, on the other, or with no selectivity. It was right for 22 of 50 published cases (44%), where always saying “no selectivity” is right for 25. Of the 25 selective cases it got 6 and had 3 backwards, and it called 9 of the other 25 selective. Where all the functionals agreed it was right for 19 of 38. On 24 further cases it got 11, as does that same guess. This tests the slabs, the energies and that rule together, and says nothing of any one energy's accuracy. The simpler comparisons of rates that are given here weren't tested themselves, and neither they nor the methods' agreement should be read as a forecast of whether or where a film grows. Each surface is one small, ideal patch, which is taken to stay as it is. A rate is that of the most reactive site that was found, however scarce, so a face with few such sites can seem as reactive as one with many. Steps, grain boundaries, dirt, later reactions, the precursor's decomposition in the gas and the growth of nuclei are left out, so a ratio of first steps' rates isn't a film's selectivity. This method's transition states missed our check against measurements: r²SCAN+rVV10 put 18 of 19, mostly of small molecules on silicon and metals, lower against the gas than experiments do, and was off by 0.38 eV on average (76% of their mean size, or 3.7 decades in a rate at 250 °C), and rev-vdW-DF2 by 0.30 eV (59%). A second check judged r²SCAN+rVV10's mean errors by pass marks that we fixed beforehand. Its measurements are mostly of small molecules, and its desorptions mostly of weakly bound ones, near 200 K. The 55 free-energy barriers to desorption from metals were 22% off, mostly too high, which passes, but is no better than guessing one value for all (rev-vdW-DF2 was 30% off, mostly too low, and misses). Without Au and Ag r²SCAN+rVV10's error is 32%, which would miss. The 31 on bare oxides and graphite were 18% off, which passes (rev-vdW-DF2 was 29% off, and misses). The 20 prefactors of desorption were 1.5 decades off, mostly too high, which only just passes, but is no better than guessing one value for all. The 16 free-energy barriers to a first reaction on metals were 26% off, mostly too low, which misses (rev-vdW-DF2 was 26% off, mostly too low, and misses). The 14 free-energy barriers to a layer's decomposition on metals were 51% off, mostly too high, which misses, and is no better than guessing one value for all (rev-vdW-DF2 was 50% off, and misses). The worst was four times too high, in a perfect layer that left its fragments no free site, and 3 more layers gave no value. The 10 chances that a precursor reacts at a collision were 4.2 decades off, too high in 8, which misses, and is no better than guessing one value for all (rev-vdW-DF2 was 4.0 decades off, too high in 8, and misses). About half of those references are our estimates from the dose that saturates a face, whereas the calculation is for its best site. The 12 chances that H₂ or CH₄ reacts at a collision with a metal were 1.6 decades off, too high in 12, which passes (rev-vdW-DF2 was 1.0 decades off, too high in 10, and passes). The 43 full layers' densities were 27% off, which misses. On metals the outcome was right for 42 of 43 molecules that react on heating, and 18 of 27 that leave whole, which misses. Another 5 of its slowest cases hadn't ended. No rate was checked for a precursor of Mo, Ru or Hf, on a native oxide, or for any precursor on a layer. The Ta₂O₅ slab isn't in its lowest form. The values here count from the slab as it was prepared, unless they say otherwise.", "definitions": "Energies are electronic ones, in eV, with no zero-point term. A binding energy, a top and a reaction energy count from the surface and the molecule apart, and are negative where they lie lower. A reaction's top is its highest saddle, or what stands in for one, and its products may lie higher still. Its barrier is that top above the whole molecule's bound state, as it's given. No barrier was searched between that state and the gas or a path's start, so the desorption barrier is taken as the binding's size. A reaction's values are those of the site where its path was followed, and its product may lie lower at another. A table of the fastest reaction's rates takes each method's own fastest at each temperature. But on a layer each reaction's way in from the gas was followed too, and gives the top where it's the harder step. A layer's loss counts from the intact layer, with any co-reactant apart. It's that of one of the better-held molecules, so a weaker one may go sooner, and the last ones later. A method that has no value for it is given r²SCAN+rVV10's in the fates. Those and the uptakes are a freshly dosed layer's, before any co-reactant. A star marks what is bound to the surface, and ·H a molecule or ligand that has taken up a hydrogen.", "rates": {"about": "Rates are by transition-state theory, from each named method's energies on r²SCAN+rVV10's structures, with a value for each temperature. The spread is the range of the methods' logarithms. rev-vdW-DF2 and optB88-vdW are close kin, so their agreement shows little. Gases are ideal, with their translation, rigid rotation, symmetry number and spin. Calculated vibrations are r²SCAN+rVV10's harmonic ones, of the whole molecule and of the surface's light atoms that it engages. A small imaginary one counts as real, and any under 50 cm⁻¹ is raised to that. Vibrations from the clean face are r²SCAN+rVV10's harmonic ones for the same sort of state without the inhibitor, so they leave out any entropy that crowding takes. Estimated vibrations come from a rule of ours, which turns a gas's rigid motions into soft vibrations and is fitted to calculated ones, so their prefactors are only typical ones. On 919 calculated states, most of them outside that fit, it misses the free energy's thermal part by 12% on average (about 13-fold in a rate at 280 °C), and by far more with bulky ligands, so it's shifted to match a like calculated state where there is one. Every site is taken to cover 0.2 nm², to match the calculated one, to ignore its neighbours and to trap each molecule that strikes it while it's empty. Desorption follows from that by detailed balance. “At once” marks a constant over kT/h, about 10¹³ s⁻¹, where this theory fails and no spread is given. A reaction's rate is how fast an unreacted site is converted for good, if that were its only reaction. A product can fall back until its by-product leaves, or until a further step uses it up, which is assumed to take a second. Only the time that a site spends unreacted is counted, so a rate can exceed that step's. A reaction with no barrier, whose product lies below the bound molecule, is taken straight from the gas, with no wait as that molecule, so its rate is an upper limit. A layer's group that leaves as a molecule counts as lost only once it's in the gas. An H atom that splits off an arriving molecule on a metal is assumed not to return. The rate includes the wait for a molecule, so it can't exceed the collisions, and methods that all reach that limit may still differ on the barrier. Tunnelling, other conformers and a weakly bound molecule's free gliding are left out, so the spread isn't the whole error. These are single steps on an ideal face, and not rates of growth.", "celsius": [250, 400, 550], "pressures_Pa": {"precursor": 10, "inhibitor": 100, "co-reactant": 100}}, "surfaces": {"Mo(110)": {"is": "bare Mo(110)", "work_function_eV": {"r²SCAN+rVV10": 4.74}}, "Ta₂O₅": {"is": "amorphous Ta₂O₅ with 4.7 OH per nm²", "note": "This is one patch of 1.3 nm² of one glass, whose sites differ from each other and from other patches'.", "slab's_band_edges_from_the_vacuum_eV": {"r²SCAN+rVV10": {"highest_filled": -6.63, "lowest_empty": -2.87}, "HSE06-D3(BJ)": {"highest_filled": -7.41, "lowest_empty": -2.54}}}}, "precursor_on_the_clean_surfaces": {"Mo(110)": {"cell": "1.12 nm², 64 atoms before the gas, 3×3 k-points and 510 eV", "doubts": ["Some of these results are doubtful; see the notes after them."], "whole_molecule": {"held_by": "4 bonds between its Mo and the face's Mo and 8 bonds between its Cl and the face's Mo", "shortest_distances_Å": {"its Mo to the face's Mo": 2.58, "its Cl to the face's Mo": 2.41}, "its_most_stretched_bond": "Mo–Cl, by 16%", "bader_charge_of_the_bound_molecule_e": -1.8, "binding_energy_eV": {"r²SCAN+rVV10": -6.78, "rev-vdW-DF2": -6.31, "optB88-vdW": -6.23, "spread": "0.55 eV (8%)"}, "vibrations": "calculated"}, "fastest_reaction_by_r²SCAN+rVV10_at_400_C": {"equation": "MoCl₅ → MoCl₄* + Cl*", "doubts": ["Some of these results are doubtful; see the notes after them."], "sort": "scission of its Mo–Cl bond", "bader_charge_of_the_gas's_atoms_at_its_end_e": -2.19, "reaction_energy_eV": {"r²SCAN+rVV10": -7.56, "rev-vdW-DF2": -6.98, "optB88-vdW": -6.85, "spread": "0.71 eV (9%)"}, "vibrations": "calculated", "notes_on_the_results": {"doubts": ["No barrier was found on the path to its product, so its rate is an upper limit."]}}, "notes_on_the_results": {"doubts": ["The search for poses also met a reacted state (MoCl₅ → MoCl₃* + Cl* + Cl*) at about -7.7 eV in r²SCAN+rVV10, below the bound molecule and every product on the surface that is given. No path to it is given, so the molecule may be held more firmly than these values and rates suggest."]}}}, "inhibitor_on_the_clean_surfaces": {"Mo(110)": {"cell": "1.12 nm², 64 atoms before the gas, 3×3 k-points and 510 eV", "doubts": ["Some of these results are doubtful; see the notes after them."], "whole_molecule": {"held_by": "2 bonds between its N and the face's Mo, 2 bonds between its Si and the face's Mo and 2 bonds between its C and the face's Mo", "shortest_distances_Å": {"its N to the face's Mo": 2.25, "its Si to the face's Mo": 2.76, "its C to the face's Mo": 2.63}, "its_most_stretched_bond": "Si–N, by 16%", "bader_charge_of_the_bound_molecule_e": -0.75, "binding_energy_eV": {"r²SCAN+rVV10": -1.84, "rev-vdW-DF2": -1.55, "optB88-vdW": -1.46, "spread": "0.38 eV (21%)"}, "vibrations": "calculated", "desorption": {"log10_prefactor_per_second_at_400_C": 21.1, "log10_rate_constant_per_second": {"r²SCAN+rVV10": [3.5, 7.4, 9.9], "rev-vdW-DF2": [6.2, 9.6, 11.7], "optB88-vdW": [7.1, 10.3, 12.2], "spread": [3.6, 2.9, 2.3]}}}, "fastest_reaction_by_r²SCAN+rVV10_at_400_C": {"equation": "SiMe₂(NMe₂)₂ → C₆H₁₇N₂Si* + H*, by C–H scission", "doubts": ["Some of these results are doubtful; see the notes after them."], "sort": "scission of one of its C–H bonds", "lengths_at_its_top_Å": {"C–H, parting": 1.44}, "bader_charge_of_the_gas's_atoms_at_its_end_e": -1.15, "reaction_energy_eV": {"r²SCAN+rVV10": -2.79, "rev-vdW-DF2": -2.43, "optB88-vdW": -2.37, "spread": "0.42 eV (15%)"}, "vibrations": "calculated and estimated", "log10_prefactor_per_second_at_400_C": 13.3, "notes_on_the_results": {"doubts": ["Its reaction energy is that of a lower form of the product, to which no way was calculated."]}}, "other_reactions": [{"equation": "SiMe₂(NMe₂)₂ → SiMe₂(NMe₂)* + NMe₂*", "doubts": ["Some of these results are doubtful; see the notes after them."], "r²SCAN+rVV10": {"reaction_energy_eV": -2.49}, "notes_on_the_results": {"doubts": ["At 400 °C its product mostly falls back.", "On its path the molecule comes near its periodic image, so the values include that contact."]}}], "notes_on_the_results": {"doubts": ["The bound molecule comes within 3.0 Å of its periodic image, so its energy includes that contact."]}}}, "inhibitor_layers": {"Mo(110)": {"form": "a layer of SiC₆H₁₇N₂ from SiMe₂(NMe₂)₂, held by C–Mo and N–Mo bonds (SiMe₂(NMe₂)₂ → SiC₆H₁₇N₂* + ½ H₂)", "doubts": ["Some of these results are doubtful; see the notes after them."], "molecules_in_the_cell": 3, "molecules_per_nm2": 2.0, "height_Å": 5.6, "bonds_to_the_face": {"C–Mo": {"for_each_molecule": 2.3, "mean_Å": 2.39}, "N–Mo": {"for_each_molecule": 1.7, "mean_Å": 2.5}}, "share_of_the_face_hidden_from_above": 0.94, "widest_opening_from_above_Å": 1.3, "widest_opening_with_one_missing_Å": 5.2, "loss_by_heat": {"equation": "C₆H₁₇N₂Si* → CH₂* + C₅H₁₅N₂Si*", "doubts": ["Only the scission of one of each molecule's Si–C bonds was searched. Its other bonds may part far sooner.", "Some of these results are doubtful; see the notes after them."], "reaction_energy_eV": {"r²SCAN+rVV10": -0.36, "rev-vdW-DF2": -0.3, "optB88-vdW": -0.18, "spread": "0.18 eV (50%)"}, "vibrations": "calculated and estimated", "log10_rate_of_crossing_its_top_per_molecule_per_second": {"r²SCAN+rVV10": [10.7, 11.2, 11.5], "rev-vdW-DF2": [11.1, 11.5, 11.7], "optB88-vdW": [10.3, 10.9, 11.2], "spread": [0.8, 0.6, 0.5]}, "notes_on_the_results": {"doubts": ["By r²SCAN+rVV10 at 400 °C its product mostly falls back, so its rate of crossing is an upper limit on its decomposing by this path.", "In C₆H₁₇N₂Si* → CH₂* + C₅H₁₅N₂Si* nothing was followed to the gas. Its products lie where the path ended, which may be far above their lowest places. So the molecule may decompose nearly as fast as it crosses that top."]}}, "notes_on_the_results": {"doubts": ["The program warned of the cell with 4 molecules (density in vacuum)."]}}}, "precursor_on_a_full_layer": {"Mo(110)": {"note": "These take the layer as given, though r²SCAN+rVV10 doesn't show it to stay at 250 or 400 or 550 °C.", "cell": "1.54 nm², with 166 atoms in the slab and its layer, 2×2 k-points and a cutoff of 510 eV", "doubts": ["Some of these results are doubtful; see the notes after them."], "not_searched": ["No further reaction was searched, since in the learned potential the precursor reacts freely with the face itself."], "whole_molecule": {"held_by": "the charge that it has traded with the surface, with no bond or hydrogen bond, going by distances", "shortest_distances_Å": {"its Mo to an inhibitor's H": 2.69}, "height_of_its_Mo_above_the_undisturbed_layer's_highest_heavy_atom_Å": 1.2, "bader_charge_of_the_bound_molecule_e": -1.0, "binding_energy_eV": {"r²SCAN+rVV10": -2.78, "rev-vdW-DF2": -2.24, "optB88-vdW": -2.51, "spread": "0.54 eV (19%)"}, "vibrations": "estimated", "desorption": {"log10_prefactor_per_second_at_400_C": 16.8, "log10_rate_constant_per_second": {"r²SCAN+rVV10": [-8.6, -2.9, 0.7], "rev-vdW-DF2": [-3.3, 1.2, 4.0], "optB88-vdW": [-6.0, -0.8, 2.4], "spread": [5.3, 4.1, 3.3]}}}, "fastest_reaction_by_r²SCAN+rVV10_at_400_C": {"doubts": ["Its top is a structure with a sum of its reacting bonds' lengths held where, in DFT's own scan along that, the force on its spring changed sign.", "Some of these results are doubtful; see the notes after them."], "sort": "scission of its Mo–Cl bond", "lengths_at_its_top_Å": {"Mo–Cl, parting": 3.26}, "vibrations": "from the clean face and estimated", "notes_on_the_results": {"doubts": ["A constrained structure stands in for its transition state, so its rate is rough.", "The search moved inhibitors by up to 2.6 Å across the face, and the energies include that. No barrier to those moves was calculated, so the layer may block more than this shows.", "Other bonds changed too, or an inhibitor was pushed up, and the energies include that."]}}, "other_reactions": [{"equation": "MoCl₅ → its products* (Mo–Cl parted)", "doubts": ["Some of these results are doubtful; see the notes after them."], "notes_on_the_results": {"doubts": ["No barrier was found.", "That nothing hinders its way from the gas is the learned potential's finding alone.", "The search moved inhibitors by up to 2.5 Å across the face, and the energies include that. No barrier to those moves was calculated, so the layer may block more than this shows."]}}], "notes_on_the_results": {"doubts": ["The bound precursor is partly or wholly an ion, with no bond to the face or the layer. Such ions repel, so this binding holds only for about one to a cell, and doesn't show that they would fill the sites. No hybrid checked that transfer of charge, which semilocal functionals tend to overstate."]}}}, "precursor_on_a_layer_with_one_molecule_missing": {"Mo(110)": {"note": "These take the layer as given, though r²SCAN+rVV10 doesn't show it to stay at 250 or 400 or 550 °C.", "cell": "1.54 nm², with 140 atoms in the slab and its layer, 2×2 k-points and a cutoff of 510 eV", "doubts": ["Some of these results are doubtful; see the notes after them."], "not_searched": ["No further reaction was searched, since in the learned potential the precursor reacts freely with the face itself."], "whole_molecule": {"held_by": "bonding of its Mo to the face's Mo and bonding of its Cl to the face's Mo", "shortest_distances_Å": {"its Mo to the face's Mo": 2.57}, "height_of_its_Mo_above_the_undisturbed_layer's_highest_heavy_atom_Å": -2.6, "bader_charge_of_the_bound_molecule_e": -2.18, "binding_energy_eV": {"r²SCAN+rVV10": -6.86, "rev-vdW-DF2": -6.37, "optB88-vdW": -6.38, "spread": "0.49 eV (7%)"}, "vibrations": "estimated", "desorption": {"log10_prefactor_per_second_at_400_C": 18.1, "log10_rate_constant_per_second": {"r²SCAN+rVV10": [-46.7, -32.2, -23.1], "rev-vdW-DF2": [-42.0, -28.6, -20.1], "optB88-vdW": [-42.1, -28.6, -20.1], "spread": [4.7, 3.6, 3.0]}}}, "fastest_reaction_by_r²SCAN+rVV10_at_400_C": {"equation": "MoCl₅ → MoCl₄* + Cl*", "doubts": ["Some of these results are doubtful; see the notes after them."], "sort": "scission of its Mo–Cl bond", "reaction_energy_eV": {"r²SCAN+rVV10": -7.25, "rev-vdW-DF2": -6.67, "optB88-vdW": -6.66, "spread": "0.59 eV (8%)"}, "vibrations": "from the clean face and estimated", "notes_on_the_results": {"doubts": ["No barrier was found on the path to its product, so its rate is an upper limit.", "That nothing hinders its way from the gas is the learned potential's finding alone.", "Other bonds changed too, or an inhibitor was pushed up, and the energies include that."]}}, "other_reactions": [{"equation": "MoCl₅ → its products* (Mo–Cl parted)", "doubts": ["Some of these results are doubtful; see the notes after them."], "r²SCAN+rVV10": {"reaction_energy_eV": -7.25}, "notes_on_the_results": {"doubts": ["No barrier was found.", "That nothing hinders its way from the gas is the learned potential's finding alone."]}}], "notes_on_the_results": {"doubts": ["The search moved inhibitors by up to 2.3 Å across the face, and the energies include that. No barrier to those moves was calculated, so the layer may block more than this shows."]}}, "Ta₂O₅": {"note": "These take the layer as given, though r²SCAN+rVV10 doesn't show it to stay at 250 or 400 or 550 °C.", "cell": "1.27 nm², with 153 atoms in the slab and its layer, 1×1 k-points and a cutoff of 540 eV", "doubts": ["Some of these results are doubtful; see the notes after them."], "not_searched": ["The products of scission of its Mo–Cl bond didn't keep their bonds as DFT relaxed them."], "whole_molecule": {"held_by": "the charge that it has traded with the surface, with hydrogen bonding of its Cl to the face's H", "shortest_distances_Å": {"its Cl to the face's H": 2.03}, "height_of_its_Mo_above_the_undisturbed_layer's_highest_heavy_atom_Å": 0.2, "bader_charge_of_the_bound_molecule_e": -0.58, "binding_energy_eV": {"r²SCAN+rVV10": -1.01, "rev-vdW-DF2": -0.85, "optB88-vdW": -1.08, "HSE06-D3(BJ)": -0.95, "spread": "0.23 eV (23%)"}, "vibrations": "estimated", "desorption": {"log10_prefactor_per_second_at_400_C": 16.5, "log10_rate_constant_per_second": {"r²SCAN+rVV10": [8.2, 10.1, 11.2], "rev-vdW-DF2": [9.7, 11.3, 12.2], "optB88-vdW": [7.5, 9.5, 10.8], "HSE06-D3(BJ)": [8.8, 10.5, 11.6], "spread": [2.2, 1.8, 1.4]}}}, "fastest_reaction_by_r²SCAN+rVV10_at_400_C": {"equation": "O–H* + MoCl₅ → O–MoCl₄* + HCl", "doubts": ["Some of these results are doubtful; see the notes after them."], "sort": "exchange of its Cl with the face's O–H", "lengths_at_its_top_Å": {"O–H, parting": 1.41, "H–Cl, forming": 1.42, "Mo–O, forming": 1.91}, "vibrations": "calculated and estimated", "log10_prefactor_per_second_at_400_C": 11.4, "notes_on_the_results": {"doubts": ["Its saddle wasn't followed down to the reactants and the products.", "In the learned potential its products didn't keep the equation's bonds while they lay together on the surface, so only their energy apart is given.", "Other bonds changed too, or an inhibitor was pushed up, and the energies include that."]}}, "other_reactions": [{"equation": "O–[C₄H₁₂NSi]* + MoCl₅ → O–MoCl₄* + [C₄H₁₂NSi]Cl, where the inhibitor's group is in square brackets", "doubts": ["Some of these results are doubtful; see the notes after them."], "notes_on_the_results": {"doubts": ["Its saddle wasn't followed down to the reactants and the products.", "Other bonds changed too, or an inhibitor was pushed up, and the energies include that."]}}], "notes_on_the_results": {"doubts": ["The bound precursor is partly or wholly an ion, with no bond to the face or the layer. Such ions repel, so this binding holds only for about one to a cell, and doesn't show that they would fill the sites."]}}}, "run_times": {"about": "Measured hours of all the calculations that this pair draws on, most of which other records share. A card is a GPU.", "programs": ["dft", "dft", "PET-MAD-S 1.6.0", "simple-dftd3 1.7"], "r²SCAN+rVV10": {"core_hours": 1781.42, "card_hours": 1.44}, "rev-vdW-DF2": {"core_hours": 123.08}, "optB88-vdW": {"core_hours": 128.58}, "HSE06-D3(BJ)": {"core_hours": 27.38, "card_hours": 0.36}, "ωB97M-V": {"core_hours": 8.57, "card_hours": 0.52}, "searches, and other runs": {"core_hours": 662.73, "card_hours": 0.32}}}